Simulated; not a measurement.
{"formula": "KSbF4", "space_group": "Pmmn", "property": "Mössbauer parameters", "of": {"nucleus": "121Sb"}, "method": {"name": "r²SCAN", "program": "dft", "known_error": "In our tests its isomer shifts missed 16 measured ones by 0.5 mm/s on average, and its quadrupole couplings missed 83 measured ones of various elements, three of them Sb's, by 10% in the median."}, "notes": ["The parameters are for atoms at rest. Velocities are for the γ ray of 37.13 keV. The coupling is eQVzz, for the ground level's tabulated quadrupole moment Q of −543 mb (Stone, IAEA, INDC(NDS)-0833, 2021). A site's number counts its element's sites in the structure's order.", "The isomer shift is against InSb, from the density at the nucleus by a straight line that is fitted to the measured shifts of 16 sites. In our tests that line put InSb itself at +0.47 mm/s, and not at zero. How well it ranks similar crystals hasn't been tested.", "Spin–orbit coupling is left out, which can move the gradients at and beside Sb. In our tests it moved some heavy elements' by next to nothing, and Bi's in Bi₂Se₃ by over half.", "The remaining notes are on the crystal's structure and ground state.", "The gap of a halide in r²SCAN is typically 25 to 35% too narrow, by our tests."], "structure": {"origin_choice": 2, "cell": {"a": 11.538, "b": 16.164, "c": 4.542}, "sites": [["K", "4c", 0, 0, 0], ["K", "4e", 0.25, 0.1332, 0.3908], ["Sb", "4e", 0.25, 0.5958, 0.5718], ["Sb", "4f", 0.4998, 0.25, 0.9452], ["F", "4e", 0.25, 0.5398, 0.9524], ["F", "4f", 0.0787, 0.25, 0.3297], ["F", "8g", 0.0959, 0.651, 0.8104], ["F", "8g", 0.117, 0.1587, 0.8793], ["F", "8g", 0.1319, 0.5082, 0.482]], "relaxed_in": "r²SCAN", "starting_structure": "a measured one from the Crystallography Open Database"}, "values": {"sites": {"Sb1": {"isomer_shift_mm_per_s": -5.49, "quadrupole_coupling_mm_per_s": 15.78, "Vzz_1e21_V_per_m2": -36.0, "asymmetry": 0.11, "Vzz_axis": "at 29° to its shortest bond (to F)"}, "Sb2": {"isomer_shift_mm_per_s": -5.92, "quadrupole_coupling_mm_per_s": 14.2, "Vzz_1e21_V_per_m2": -32.4, "asymmetry": 0.25, "Vzz_axis": "at 23° to its shortest bond (to F)"}}, "mean_isomer_shift_mm_per_s": -5.71}, "ground_state": {"method": "r²SCAN", "program": "dft", "energy_above_hull_meV_per_atom": 0, "magnetic_order": "none"}, "notes_on_the_results": {"notes": ["By Löwdin's projections, Sb1's valence shell holds 1.73 s and 1.57 p electrons, of which the p orbital along the axis of Vzz holds 0.71 electrons, and the two across it 0.43 each on average; Sb2's valence shell holds 1.74 s and 1.55 p electrons, of which the p orbital along the axis of Vzz holds 0.69 electrons, and the two across it 0.43 each on average. These counts move charge from anions to cations, so they compare only between sites with like neighbours, and to about 0.03 electron. In our tests such counts followed large changes of a gradient, but not always those of about 10%. In a few test crystals an s electron was worth about −19 mm/s of shift, and a p electron +1."]}, "run_times": {"this_property": ["r²SCAN single point with electric field gradients (48 atoms, 48 k-points): 22 s on 16 vCPUs (AMD EPYC).", "r²SCAN single point (48 atoms, 48 k-points): 36 s on 16 vCPUs (AMD EPYC).", "Together these used 15 vCPU-minutes."]}}